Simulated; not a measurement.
{"series": "Ions by the loss of OEt from InClₙ(OEt), in the gas", "what_changes": "the number of Cl ligands, n", "about": "These values are gathered from the members' own records, and the series may have further members that aren't given here. A pair of members is compared in the methods that have both. The methods disagree on it if two put it in opposite orders, each by more than any stated margin, and it's otherwise too close to tell if one is within that margin. Signs are counted likewise. A percentage is null where the mean size is within the margin. Agreement between methods doesn't show that they're right.", "quantities": [{"quantity": "the threshold at 0 K of dissociative attachment, with the electron on what is lost, in eV", "methods_and_checks": ["A threshold is the least energy that an electron has to bring for the parts at rest, with no barrier or resonance calculated, and a negative one means that the step gives out energy. Single points in PySCF, in a triple-zeta basis with diffuse functions (quadruple zeta for CCSD(T)), on ωB97X-D3(BJ) structures, with a shared spin–orbit shift and, unless the value is vertical, zero-point energy. A member may never have been made. Each ion has the lowest form that any start reached. Other isomers weren't searched for, and may lie lower. Thresholds of attachment aren't checked against measurements."], "members": [{"member": "e⁻ + In(OEt) → In + OEt⁻", "ωB97M-V": 1.78, "PBE0-D3(BJ)": 1.75, "r²SCAN-D4": 1.76, "B2GP-PLYP-D3(BJ)": 1.87, "CCSD(T)": 1.81}, {"member": "e⁻ + InCl(OEt) → InCl + OEt⁻", "ωB97M-V": -0.56, "PBE0-D3(BJ)": -0.5, "r²SCAN-D4": -0.41, "B2GP-PLYP-D3(BJ)": -0.58, "CCSD(T)": -0.6}, {"member": "e⁻ + InCl2(OEt) → InCl2 + OEt⁻", "ωB97M-V": 1.32, "PBE0-D3(BJ)": 1.21, "r²SCAN-D4": 1.16, "B2GP-PLYP-D3(BJ)": 1.32, "CCSD(T)": 1.38}], "agreement": {"margin": 0.05, "all methods": {"on_each_member's_sign": {"agree": 3, "disagree": 0}, "on_each_pair's_order": {"agree": 3, "disagree": 0}}, "PBE0-D3(BJ) against ωB97M-V": {"on_each_member's_sign": {"agree": 3, "disagree": 0}, "on_each_pair's_order": {"agree": 3, "disagree": 0}, "mean_difference": -0.0267, "mean_absolute_difference_as_percent_of_the_mean_size": 5.5, "mean_absolute_difference_in_changes_between_members_as_percent_of_their_mean_size": 7.3}, "r²SCAN-D4 against ωB97M-V": {"on_each_member's_sign": {"agree": 3, "disagree": 0}, "on_each_pair's_order": {"agree": 3, "disagree": 0}, "mean_difference": -0.01, "mean_absolute_difference_as_percent_of_the_mean_size": 9.0, "mean_absolute_difference_in_changes_between_members_as_percent_of_their_mean_size": 13.2}, "B2GP-PLYP-D3(BJ) against ωB97M-V": {"on_each_member's_sign": {"agree": 3, "disagree": 0}, "on_each_pair's_order": {"agree": 3, "disagree": 0}, "mean_difference": 0.0233, "mean_absolute_difference_as_percent_of_the_mean_size": 3.0, "mean_absolute_difference_in_changes_between_members_as_percent_of_their_mean_size": 4.7}, "CCSD(T) against ωB97M-V": {"on_each_member's_sign": {"agree": 3, "disagree": 0}, "on_each_pair's_order": {"agree": 3, "disagree": 0}, "mean_difference": 0.0167, "mean_absolute_difference_as_percent_of_the_mean_size": 3.6, "mean_absolute_difference_in_changes_between_members_as_percent_of_their_mean_size": 4.3}}}, {"quantity": "the threshold at 0 K of dissociative ionisation, in eV", "methods_and_checks": ["A threshold is the least energy that an electron has to bring for the parts at rest, with no barrier or resonance calculated, and a negative one means that the step gives out energy. Single points in PySCF, in a triple-zeta basis with diffuse functions (quadruple zeta for CCSD(T)), on ωB97X-D3(BJ) structures, with a shared spin–orbit shift and, unless the value is vertical, zero-point energy. A member may never have been made. Each ion has the lowest form that any start reached. Other isomers weren't searched for, and may lie lower. The check that follows covers only the members that are marked as within it. On 16 measured thresholds of dissociative ionisation (of halomethanes, three hydrides and three carbonyls), ωB97M-V is off by a mean of 0.25 eV (2.1%), which passes the limit of 3% that was set beforehand, as do its trends."], "members": [{"member": "e⁻ + In(OEt) → In⁺ + OEt + 2 e⁻", "note": "OEt keeps 1 imaginary mode, of up to 64i cm⁻¹, which pushing the atoms that way didn't remove.", "ωB97M-V": 9.09, "PBE0-D3(BJ)": 9.03, "r²SCAN-D4": 9.17, "B2GP-PLYP-D3(BJ)": 9.21, "CCSD(T)": 9.22}, {"member": "e⁻ + InCl2(OEt) → InCl2⁺ + OEt + 2 e⁻", "note": "OEt keeps 1 imaginary mode, of up to 64i cm⁻¹, which pushing the atoms that way didn't remove.", "ωB97M-V": 10.95, "PBE0-D3(BJ)": 10.81, "r²SCAN-D4": 10.89, "B2GP-PLYP-D3(BJ)": 11.05, "CCSD(T)": 11.15}], "agreement": {"margin": 0.05, "all methods": {"on_each_member's_sign": {"agree": 2, "disagree": 0}, "on_each_pair's_order": {"agree": 1, "disagree": 0}}, "PBE0-D3(BJ) against ωB97M-V": {"on_each_member's_sign": {"agree": 2, "disagree": 0}, "on_each_pair's_order": {"agree": 1, "disagree": 0}, "mean_difference": -0.1, "mean_absolute_difference_as_percent_of_the_mean_size": 1.0, "mean_absolute_difference_in_changes_between_members_as_percent_of_their_mean_size": 4.3}, "r²SCAN-D4 against ωB97M-V": {"on_each_member's_sign": {"agree": 2, "disagree": 0}, "on_each_pair's_order": {"agree": 1, "disagree": 0}, "mean_difference": 0.01, "mean_absolute_difference_as_percent_of_the_mean_size": 0.7, "mean_absolute_difference_in_changes_between_members_as_percent_of_their_mean_size": 7.5}, "B2GP-PLYP-D3(BJ) against ωB97M-V": {"on_each_member's_sign": {"agree": 2, "disagree": 0}, "on_each_pair's_order": {"agree": 1, "disagree": 0}, "mean_difference": 0.11, "mean_absolute_difference_as_percent_of_the_mean_size": 1.1, "mean_absolute_difference_in_changes_between_members_as_percent_of_their_mean_size": 1.1}, "CCSD(T) against ωB97M-V": {"on_each_member's_sign": {"agree": 2, "disagree": 0}, "on_each_pair's_order": {"agree": 1, "disagree": 0}, "mean_difference": 0.165, "mean_absolute_difference_as_percent_of_the_mean_size": 1.6, "mean_absolute_difference_in_changes_between_members_as_percent_of_their_mean_size": 3.8}}}, {"quantity": "the threshold at 0 K of dissociative attachment, with the electron on what remains, in eV", "methods_and_checks": ["A threshold is the least energy that an electron has to bring for the parts at rest, with no barrier or resonance calculated, and a negative one means that the step gives out energy. Single points in PySCF, in a triple-zeta basis with diffuse functions (quadruple zeta for CCSD(T)), on ωB97X-D3(BJ) structures, with a shared spin–orbit shift and, unless the value is vertical, zero-point energy. A member may never have been made. Each ion has the lowest form that any start reached. Other isomers weren't searched for, and may lie lower. Thresholds of attachment aren't checked against measurements."], "members": [{"member": "e⁻ + In(OEt) → In⁻ + OEt", "note": "One determinant may give only part of the spin–orbit lowering of the free In⁻, so thresholds that produce it may be too high. OEt keeps 1 imaginary mode, of up to 64i cm⁻¹, which pushing the atoms that way didn't remove.", "ωB97M-V": 3.09, "PBE0-D3(BJ)": 2.84, "r²SCAN-D4": 2.81, "B2GP-PLYP-D3(BJ)": 3.25, "CCSD(T)": 3.17}, {"member": "e⁻ + InCl2(OEt) → InCl2⁻ + OEt", "note": "OEt keeps 1 imaginary mode, of up to 64i cm⁻¹, which pushing the atoms that way didn't remove.", "ωB97M-V": -0.45, "PBE0-D3(BJ)": -0.54, "r²SCAN-D4": -0.54, "B2GP-PLYP-D3(BJ)": -0.42, "CCSD(T)": -0.33}], "agreement": {"margin": 0.05, "all methods": {"on_each_member's_sign": {"agree": 2, "disagree": 0}, "on_each_pair's_order": {"agree": 1, "disagree": 0}}, "PBE0-D3(BJ) against ωB97M-V": {"on_each_member's_sign": {"agree": 2, "disagree": 0}, "on_each_pair's_order": {"agree": 1, "disagree": 0}, "mean_difference": -0.17, "mean_absolute_difference_as_percent_of_the_mean_size": 9.6, "mean_absolute_difference_in_changes_between_members_as_percent_of_their_mean_size": 4.5}, "r²SCAN-D4 against ωB97M-V": {"on_each_member's_sign": {"agree": 2, "disagree": 0}, "on_each_pair's_order": {"agree": 1, "disagree": 0}, "mean_difference": -0.185, "mean_absolute_difference_as_percent_of_the_mean_size": 10.5, "mean_absolute_difference_in_changes_between_members_as_percent_of_their_mean_size": 5.4}, "B2GP-PLYP-D3(BJ) against ωB97M-V": {"on_each_member's_sign": {"agree": 2, "disagree": 0}, "on_each_pair's_order": {"agree": 1, "disagree": 0}, "mean_difference": 0.095, "mean_absolute_difference_as_percent_of_the_mean_size": 5.4, "mean_absolute_difference_in_changes_between_members_as_percent_of_their_mean_size": 3.7}, "CCSD(T) against ωB97M-V": {"on_each_member's_sign": {"agree": 2, "disagree": 0}, "on_each_pair's_order": {"agree": 1, "disagree": 0}, "mean_difference": 0.1, "mean_absolute_difference_as_percent_of_the_mean_size": 5.6, "mean_absolute_difference_in_changes_between_members_as_percent_of_their_mean_size": 1.1}}}]}